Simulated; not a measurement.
{"formula": "Sc3Ru3As2P", "space_group": "P-62m", "property": "orbital make-up of the electronic states", "method": {"name": "r²SCAN, with Löwdin's projections of the states", "program": "our DFT code", "known_error": "In our tests on 61 crystals, our DFT code and VASP agreed within 0.05 eV on a centre and 1 point on a share nine times in ten, but another choice of orbitals often changes a share by 10 to 60% of itself, and typically moves a centre by 0.1 eV, or by 0.3 for an early metal's d and 0.7 for a metal's p."}, "notes": ["Our DFT code projects the states on free atoms' orbitals, made orthogonal by Löwdin's method, and our own script averages over energy, so counts and shares are approximate.", "A shell's centre is the mean energy of the middle 80% of its filled states, over all its element's atoms, and its marks are the means around their 10% and 90% points. Its count includes its share of the bonds, so a formally empty shell has one too.", "Energies are from the Fermi level, and states are counted down to −12 eV, or −17 for Sc 3d, As 4s, As 4p and P 3p. A shell may have gaps between its marks, so its centre is a mean and needn't be a level. Weight in a distant band can pull a mark far out, and the centre too.", "Densities of states are of both spins, and are converged to about 5%, except beside narrow peaks and in dips. Those at the Fermi level are averaged over about 0.1 eV, so beside a steep edge they take in its tail.", "The rest of the states lies in shells that aren't named, such as most elements' outer s, or in no orbital, as between the atoms. Most metals' empty p shells aren't projected on, so their neighbours' counts and shares take in part of that weight.", "The d shell of Sc is wide enough to take in part of the neighbours' states, so its weight in the filled states and at the Fermi level can be too high."], "values": {"filled_shells": {"Sc 3d": {"electrons_per_atom": 1.9, "centre_eV": -2.93, "lower_mark_eV": -7.6, "upper_mark_eV": -0.9}, "Ru 4d": {"electrons_per_atom": 7.4, "centre_eV": -2.72, "lower_mark_eV": -5.4, "upper_mark_eV": -1.0}, "As 4s": {"electrons_per_atom": 1.5, "centre_eV": -12.22, "lower_mark_eV": -12.8, "upper_mark_eV": -10.1}, "As 4p": {"electrons_per_atom": 3.9, "centre_eV": -4.3, "lower_mark_eV": -6.0, "upper_mark_eV": -1.8}, "P 3p": {"electrons_per_atom": 3.4, "centre_eV": -5.6, "lower_mark_eV": -6.9, "upper_mark_eV": -2.7}}, "states_at_the_fermi_level_per_eV_per_atom": 0.3, "mean_states_per_eV_per_atom_in_ranges_from_the_fermi_level": {"−1.5 to 0 eV": 0.46, "−0.3 to 0 eV": 0.27, "0 to 0.3 eV": 0.34, "0 to 1.5 eV": 0.55}, "shares_at_the_fermi_level_percent": {"Ru 4d": 43, "Sc 3d": 38, "P 3p": 6, "As 4p": 3, "As 4s": 1, "the rest": 9}, "states_at_the_fermi_level_per_eV_per_atom_of_its_element": {"Sc 3d": 0.34, "Ru 4d": 0.39, "As 4s": 0.007, "As 4p": 0.041, "P 3p": 0.16}}, "structure": {"cell": {"a": 6.687, "c": 3.64}, "sites": [["Sc", "3f", 0.4023, 0, 0], ["Ru", "3g", 0.7631, 0, 0.5], ["As", "2d", "1/3", "2/3", 0.5], ["P", "1a", 0, 0, 0]], "relaxed_in": "r²SCAN", "starting_structure": "a calculated one from the Open Quantum Materials Database"}, "ground_state": {"method": "r²SCAN", "program": "our DFT code", "energy_above_hull_meV_per_atom": 0, "magnetic_order": "none"}, "notes_on_the_results": {"notes": ["Within 1.5 eV of the Fermi level the density of states, per eV and atom and averaged over about 0.1 eV, is highest (1.18) at the lower end of that range. Within 1.5 eV of the Fermi level it is lowest (0.25) at −0.25 eV."]}, "run_times": {"this_property": ["Our DFT code, r²SCAN single point with density of states (9 atoms, 360 k-points, 2,592-point k-mesh for the density of states): 24 s on 16 vCPUs (AMD EPYC)."]}}